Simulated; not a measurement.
{"property": "adsorption energy", "adsorbate": "CNMe", "adsorbate_name": "methyl isocyanide", "adsorbate_formula": "C2H3N", "surface": "bare Cu(111)", "series": ["Adsorption of CNMe on the metals, nitrides and oxides that meet in selective deposition, changing the surface"], "definition": "The energy of the slab with one adsorbate, less those of the relaxed clean slab and the free adsorbate, so that a negative one means binding. It has no zero-point, thermal or spin–orbit term.", "method": "Plane-wave PAW DFT, with a dipole correction and Gaussian smearing of 0.2 eV, extrapolated to none. r²SCAN+rVV10 relaxed the slabs at a cutoff of 570 eV with a shifted 2×2 mesh, and their energies are single points with a shifted 4×4 mesh. rev-vdW-DF2 and vdW-DF2 each relaxed the lowest structure and its references again, with no search of its own (so a looser form may be lower in it) and with the slab scaled to its own lattice, at 510 eV (570 for vdW-DF2). The free adsorbate is in a box, at Γ with 0.01 eV of smearing. The DFT code's cutoffs are the middle of a smooth edge, and its single points have its search for lower electronic states. The slab's runs have no spin.", "slab": "The slab was cut from the bulk crystal, with 4 atomic layers. The lowest 2 are held at the bulk's places. Its cell has 64 Cu, and one adsorbate on one side, which is 1.14 per nm².", "search": "The learned potential PET-MAD with D3 and another learned potential proposed poses from 208 starts and 48 further moves. DFT took a few steps in 10 trials, and went on to relax 4. The search was for the whole molecule, and didn't look for its reactions, whose products may lie much lower. Starts were put in contact, so a barrier may lie between the gas and a structure here.", "known_errors": "Against 16 measured energies of NH₃ and small organic molecules on Cu, Ag, Au and Pt, r²SCAN+rVV10 failed our check. It missed them by 0.22 eV on average (31% of their mean), always binding too strongly, and changes between like cases by 0.22 eV (42%). The other methods' errors in the energies were 11% in rev-vdW-DF2, 34% in vdW-DF2 and 55% in RPBE (4 cases). Against the RPA on its own structures, on Cu, Ru, Mo and TiN, r²SCAN+rVV10 bound molecules more strongly by 0.42 eV on average (44%, in 38 cases), and atoms and radicals by 0.45 eV (12%, in 17). rev-vdW-DF2 did so by 21% and 13%. In 70 random cases, two searches that were at least as thorough as this one differed by over 0.05 eV in five (by up to 1.2 eV, or about 50%), and in a sixth only one of them found a minimum with the molecule whole. So a lower structure is missed in a few per cent or more. In 25 cases, 1.3 to 2 times the area moved the energy by 0.02 eV on average (1%), and 0.19 at most. On ten metallic faces two more held layers moved CO's and O's energies by 0.06 eV on average (2%), and by 0.13 at most.", "adsorption_energy_eV": {"r²SCAN+rVV10": -1.46, "rev-vdW-DF2": -1.26, "vdW-DF2": -0.69}, "agreement": "The 3 functionals agree on the sign. They span 0.77 eV, or 53% of r²SCAN+rVV10's value.", "log10_of_the_desorption_rate_per_s": {"about": "Only an estimate, which takes the binding energy for the barrier. Its prefactor of 1e16 per second is assumed, and could be off by two or three powers of ten. Each 0.1 eV of error in the energy is about another, and r²SCAN+rVV10 mostly binds too strongly, so the true rate is probably higher, and may lie outside the range. A reaction may come first.", "150 °C": {"r²SCAN+rVV10": -1, "range_over_the_functionals": [-1, 8]}, "300 °C": {"r²SCAN+rVV10": 3, "range_over_the_functionals": [3, 10]}}, "in_r²SCAN+rVV10": {"geometry": {"about": "A bond here is a distance within 0.4 Å of the sum of two covalent radii, or 0.3 Å with H.", "binding": "1 of its C is bonded to 3 Cu of the surface, in a hollow with no atom of the next layer beneath it.", "bonds_to_the_surface": {"adsorbate C (which had bonds to 1 N) to surface Cu": {"ang": [1.95, 2.06, 2.09], "bond_index_ICOBI": [0.33, 0.26, 0.24]}}, "height_of_its_lowest_C_over_the_outermost_Cu_ang": 1.45, "its_most_changed_bonds_free_and_adsorbed_ang": {"C–N": [[1.167, 1.204], [1.413, 1.424]], "C–H": [[1.089, 1.098], [1.089, 1.091], [1.089, 1.09]]}, "largest_move_in_the_slab_but_for_H_ang": {"Cu": 0.1}, "shortest_distance_to_its_periodic_images_ang": 8.3}, "parts_of_the_energy_eV": {"straining_the_slab": 0.04, "straining_the_adsorbate": 0.34, "joining_the_two_in_those_shapes": -1.84}, "rVV10's_term_within_the_whole_eV": -0.26, "bader_charges_e": {"net_on_the_adsorbate's_atoms": -0.25, "at_its_closest_bonds_before_and_after": {"adsorbate C (which had bonds to 1 N)": [0.94, 0.54], "surface Cu": [-0.03, 0.15]}}, "dipole_of_the_free_adsorbate_debye": 4.01, "work_function_clean_and_covered_eV": [4.93, 4.03], "d_band_centre_of_the_clean_site_from_the_fermi_level_eV": {"Cu": -2.61}, "vibrations": {"about": "Harmonic and unscaled. The slab is fixed but for atoms bonded to the adsorbate (unless 6.5 or more times as heavy as their partner), so some modes are partly the slab's. The zero-point change is with all of it fixed. The adsorbed list has only modes with over 12% of their kinetic energy on the adsorbate. Modes against the surface are rough, and those under 100 cm⁻¹ aren't listed.", "free_per_cm": [3122, 3121, 3042, 2221, 1485, 1485, 1443, 1141, 1140, 958, 277, 277], "adsorbed_per_cm": [3102, 3075, 2964, 1904, 1474, 1453, 1416, 1124, 1107, 977, 370, 269, 242, 225, 192, 188, 140, 113, 111], "change_of_zero_point_energy_on_adsorption_eV": 0.01}, "other_relaxed_structures": [{"binding": "1 of its C is bonded to 3 Cu of the surface, in a hollow with an atom of the next layer beneath it.", "closest_bonds": ["adsorbate C (which had bonds to 1 N) to surface Cu, 1.96 Å", "adsorbate C (which had bonds to 1 N) to surface Cu, 2.06 Å"], "energy_from_the_same_zero_eV": -1.45}], "structure": {"about": "In Å, from the slab's nearest atom, with z along the outward normal.", "cell_ang": [[10.07, 0.0, 0.0], [-5.035, 8.721, 0.0], [0.0, 0.0, 27.0]], "adsorbate": ["C -1.20 -0.72 1.36", "N -1.43 -0.82 2.54", "C -2.40 -1.36 3.44", "H -1.92 -2.08 4.11", "H -2.83 -0.56 4.04", "H -3.19 -1.86 2.86"], "nearest_atoms_of_the_slab": ["Cu 0.00 0.00 0.00", "Cu -1.27 -2.21 -0.06", "Cu -2.55 -0.01 -0.06", "Cu -3.80 -2.20 -0.11", "Cu 1.28 -2.21 -0.11", "Cu -1.27 2.20 -0.11", "Cu 0.00 -1.47 -2.13", "Cu -1.26 0.71 -2.12", "Cu -2.51 -1.47 -2.13", "Cu -2.53 -4.38 -0.09"]}}, "as_the_other_functionals_relaxed_it": {"rev-vdW-DF2": {"lattice_longer_by_percent": 1.3, "bond_from_its_C_to_Cu_ang": 1.97}, "vdW-DF2": {"lattice_longer_by_percent": 5.4, "binding": "1 of its C is bonded to 1 Cu of the surface.", "bond_from_its_C_to_Cu_ang": 1.93}}, "orbital_levels_from_the_vacuum_eV": {"about": "An empty level within 1.2 eV of the vacuum is left out.", "r²SCAN+rVV10": {"free_adsorbate": {"highest_filled": -7.51}}}, "runs_below": "They are those on the slab with its adsorbate, and any that ran out of memory. The references' had like inputs, and are left out with their warnings. The first steps were stopped after six on purpose, which the DFT code can call a failure.", "run_times": ["relaxations with a learned potential, and not DFT (70 atoms): 25 s on one shared H100.", "search for poses with the learned potential PET-MAD-S 1.6.0 and D3 (70 atoms): 1,167 s on 16 vCPUs (AMD EPYC).", "r²SCAN+rVV10 first steps from several poses in the DFT code, 3 runs (70 atoms): 496 to 931 s each on 8 vCPUs (AMD EPYC).", "r²SCAN+rVV10 relaxation, 4 runs (70 atoms): 130 to 699 s each on 8 vCPUs (AMD EPYC).", "r²SCAN+rVV10 forces at displaced structures, for vibrations, in the DFT code (70 atoms): 4,416 s on 8 vCPUs (AMD EPYC).", "r²SCAN+rVV10 single point, 2 runs (70 atoms): 211 to 654 s each on 16 vCPUs (AMD EPYC).", "rev-vdW-DF2 relaxation (70 atoms): 309 s on 8 vCPUs (AMD EPYC).", "rev-vdW-DF2 single point (70 atoms): 75 s on 16 vCPUs (AMD EPYC).", "vdW-DF2 relaxation (70 atoms): 627 s on 8 vCPUs (AMD EPYC).", "vdW-DF2 single point (70 atoms): 116 s on 16 vCPUs (AMD EPYC)."]}